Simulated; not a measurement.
{"formula": "SrNb(BO3)2", "space_group": "P-1", "property": "band gap", "method": {"name": "HSE06, without phonons or spin–orbit coupling", "program": "dft", "known_error": "In our one test on a magnet of a 4d or 5d metal HSE06's gap was about 2 eV wider than the measured one, and in 44 magnetic insulators of 3d metals it missed by 0.7 eV on average."}, "notes": ["The least direct gap is taken within one spin.", "An atomic sphere holds only a third to three quarters of a 4d or 5d ion's spin.", "Coordinates of k are in the reciprocal axes of the conventional cell.", "The remaining notes are on the crystal's structure and ground state.", "r²SCAN can choose the wrong magnetic order, or give one to a crystal that really has none."], "caution": "Some of these results are doubtful; see the notes after them.", "values": {"band_gap_eV": 1.92, "gap_type": "indirect", "valence_top_at": "zone-boundary point k = (0.5, 0, 0)", "conduction_bottom_at": "Γ", "least_direct_gap_eV": 2.06, "least_direct_gap_at": "zone-boundary point k = (0.5, 0, 0)", "sizes_of_the_largest_moments_within_atomic_spheres_μB": {"Nb": 0.49}}, "structure": {"cell": {"a": 4.942, "b": 4.985, "c": 6.171, "alpha": 66.95, "beta": 89.84, "gamma": 61.45}, "sites": [["Sr", "1a", 0, 0, 0], ["Nb", "1f", 0.5, 0, 0.5], ["B", "2i", 0.2344, 0.52, 0.7147], ["O", "2i", 0.0612, 0.4288, 0.2798], ["O", "2i", 0.296, 0.7664, 0.711], ["O", "2i", 0.4812, 0.2206, 0.7287]], "relaxed_in": "r²SCAN", "starting_structure": "a calculated one from the Alexandria database"}, "ground_state": {"method": "r²SCAN", "program": "dft", "energy_above_hull_meV_per_atom": 71, "band_gap_eV": 0.56, "magnetic_order": "ferromagnetic", "kind_of_order_is_decided_in_this_method": false}, "notes_on_the_results": {"notes": ["Both edges belong to the majority spin.", "HSE06 can hold up moments and open a false gap in a compound of a 4d or 5d metal that is really a metal, as many ruthenates and molybdates are.", "The remaining notes are on the crystal's structure and ground state.", "The magnetic order is undecided, since the lowest states are too close to rank with confidence.", "The gap depends on the order: in r²SCAN and on the same k-points, another state, with opposed spins and no net moment, has a gap that is 0.07 eV wider."]}, "run_times": {"this_property": ["HSE06 single point with band energies (10 atoms, 60 k-points, bands at 9 k-points, spin-polarised): 26 s on 16 vCPUs (AMD EPYC)."]}}